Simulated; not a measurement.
{"series": "Capture at the levels of Mg_Zn–v_Zn in crystalline InGaZnO₄, with Ga and Zn ordered in rows", "what_changes": "the charge", "about": "These values are gathered from the members' own records, and the series may have further members that aren't given here. A pair of members is compared in the methods that have both. The methods disagree on it if two put it in opposite orders, each by more than any stated margin, and it's otherwise too close to tell if one is within that margin. Signs are counted likewise. A percentage is null where the mean size is within the margin. Agreement between methods doesn't show that they're right.", "quantities": [{"quantity": "the level above the valence band, in eV", "methods_and_checks": ["DFT, in supercells of 120 to 224 sites, with the screened hybrid HSE06, r²SCAN with 1/ε∞ of exact exchange (DD-r²SCAN), the middle-range hybrid HISS and plain r²SCAN. Each has its own band edges and its own curves, along the line between the two charges' minima. A small v is a vacancy. HSE06's levels passed their lab check, missing 55 measured ones, mostly in Si, Ge and GaN, by 0.13 eV on average (10% of the gap), while HISS's and r²SCAN's failed it. HSE06's differences within a host missed by 0.14 eV, nearly their own mean size, its only three in oxides were about 0.4 eV too shallow, and no gate oxide or silicon nitride was checked."], "members": [{"member": "(+1/0)", "note": "0 is never the stable charge.", "HSE06": 1.29, "DD-r²SCAN": 1.86, "HISS": 1.83, "r²SCAN": 0.32}, {"member": "(-1/-2)", "note": "-1 is never the stable charge. Its own record has further notes.", "HSE06": 1.13, "DD-r²SCAN": 1.81, "HISS": 1.7}], "agreement": {"margin": 0.03, "all methods": {"on_each_member's_sign": {"disagree": 0}, "on_each_pair's_order": {"disagree": 0}}, "DD-r²SCAN against HSE06": {"on_each_member's_sign": {"disagree": 0}, "on_each_pair's_order": {"disagree": 0}, "mean_difference": 0.625, "mean_absolute_difference_as_percent_of_the_mean_size": 51.7, "mean_absolute_difference_in_changes_between_members_as_percent_of_their_mean_size": 68.8}, "HISS against HSE06": {"on_each_member's_sign": {"disagree": 0}, "on_each_pair's_order": {"disagree": 0}, "mean_difference": 0.555, "mean_absolute_difference_as_percent_of_the_mean_size": 45.9, "mean_absolute_difference_in_changes_between_members_as_percent_of_their_mean_size": 18.8}}}, {"quantity": "the mean of the two charges' relaxation energies, in eV", "methods_and_checks": ["DFT, in supercells of 120 to 224 sites, with the screened hybrid HSE06, r²SCAN with 1/ε∞ of exact exchange (DD-r²SCAN), the middle-range hybrid HISS and plain r²SCAN. Each has its own band edges and its own curves, along the line between the two charges' minima. A small v is a vacancy. These missed their lab check: 20 in HSE06, mostly in GaN, were too large by 0.17 eV on average (53% of their mean), as an offset and not a factor, though changes within a host were good to 28%."], "members": [{"member": "(+1/0)", "note": "0 is never the stable charge. r²SCAN's rests on an extended curve.", "HSE06": 1.43, "DD-r²SCAN": 1.55, "HISS": 1.65, "r²SCAN": 1.13}, {"member": "(-1/-2)", "note": "-1 is never the stable charge. Its own record has further notes.", "HSE06": 1.12, "DD-r²SCAN": 1.32, "HISS": 1.5}], "agreement": {"margin": 0.03, "all methods": {"on_each_member's_sign": {"disagree": 0}, "on_each_pair's_order": {"disagree": 0}}, "DD-r²SCAN against HSE06": {"on_each_member's_sign": {"disagree": 0}, "on_each_pair's_order": {"disagree": 0}, "mean_difference": 0.16, "mean_absolute_difference_as_percent_of_the_mean_size": 12.5, "mean_absolute_difference_in_changes_between_members_as_percent_of_their_mean_size": 25.8}, "HISS against HSE06": {"on_each_member's_sign": {"disagree": 0}, "on_each_pair's_order": {"disagree": 0}, "mean_difference": 0.3, "mean_absolute_difference_as_percent_of_the_mean_size": 23.5, "mean_absolute_difference_in_changes_between_members_as_percent_of_their_mean_size": 51.6}}}, {"quantity": "the classical barrier to capturing an electron, in eV, where the level is in the gap and the curves give one under 2.5", "methods_and_checks": ["DFT, in supercells of 120 to 224 sites, with the screened hybrid HSE06, r²SCAN with 1/ε∞ of exact exchange (DD-r²SCAN), the middle-range hybrid HISS and plain r²SCAN. Each has its own band edges and its own curves, along the line between the two charges' minima. A small v is a vacancy. These missed their lab check: half of 16 in HSE06 were 0.12 to 2.3 eV where the measured activation energy is under 0.09, so a high one doesn't show that the real capture is slow."], "members": [{"member": "(+1/0)", "note": "0 is never the stable charge. r²SCAN's rests on an extended curve.", "HSE06": 0.0, "DD-r²SCAN": 0.05, "HISS": 0.03, "r²SCAN": 0.01}, {"member": "(-1/-2)", "note": "-1 is never the stable charge. Its own record has further notes.", "HSE06": 0.04, "HISS": 0.09}]}, {"quantity": "the classical barrier to capturing a hole, in eV, where the level is in the gap and the curves give one under 2.5", "methods_and_checks": ["DFT, in supercells of 120 to 224 sites, with the screened hybrid HSE06, r²SCAN with 1/ε∞ of exact exchange (DD-r²SCAN), the middle-range hybrid HISS and plain r²SCAN. Each has its own band edges and its own curves, along the line between the two charges' minima. A small v is a vacancy. These missed their lab check: half of 16 in HSE06 were 0.12 to 2.3 eV where the measured activation energy is under 0.09, so a high one doesn't show that the real capture is slow."], "members": [{"member": "(+1/0)", "note": "0 is never the stable charge. DD-r²SCAN's, HISS's and r²SCAN's rest on an extended curve.", "HSE06": 0.0, "DD-r²SCAN": 0.05, "HISS": 0.01}, {"member": "(-1/-2)", "note": "-1 is never the stable charge. Its own record has further notes. HSE06's, DD-r²SCAN's and HISS's rest on an extended curve.", "HSE06": 0.01, "DD-r²SCAN": 0.08, "HISS": 0.02}]}]}